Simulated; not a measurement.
{"formula": "CrAu4Zn3", "space_group": "R-3m", "property": "Mössbauer parameters", "of": {"nucleus": "197Au"}, "method": {"name": "r²SCAN", "program": "dft", "known_error": "Those of linear gold(I) were 11 to 38% too small, and those of square-planar gold(III) up to 1.9 mm/s off, most of all where the measured one is near zero. These runs use the DFT code's usual PAW data, as the ground state did."}, "notes": ["The hyperfine field rests on the calculated magnetic order, leaves out its orbital and dipolar parts, which can be as large, and isn't given as a value. It has hardly been tested at this nucleus, and may be several times off.", "Spin–orbit coupling is left out, which can move the gradients at and beside Au. In our tests it moved some heavy elements' by next to nothing, and Bi's in Bi₂Se₃ by over half.", "The gradients are those of the magnetic state, whose order, uneven filling of the orbitals or slight distortion can give a site a gradient or an asymmetry that the structure's symmetry forbids.", "Where the asymmetry is near 1, the signs and Vzz's axis say little.", "The line was fitted to shifts from −1.47 to +2.45 mm/s, so one outside that range may be further off.", "The remaining notes are on the crystal's structure and ground state.", "r²SCAN puts the magnetic metals Cr, Fe and Co too low in energy beside many of their compounds, so one that has been made can seem unstable, most of all where that element is among its competing phases.", "r²SCAN can give a metal moments that are too large, or that the real one lacks, and can choose the wrong order."], "caution": "Some of these results are doubtful; see the notes after them.", "structure": {"cell": {"a": 4.47, "c": 22.045}, "sites": [["Cr", "3a", 0, 0, 0], ["Au", "6c", 0, 0, 0.1278], ["Au", "6c", 0, 0, 0.3792], ["Zn", "3b", 0, 0, 0.5], ["Zn", "6c", 0, 0, 0.2541]], "relaxed_in": "r²SCAN", "starting_structure": "a calculated one from the Alexandria database"}, "values": {"sites": {"Au1": {"isomer_shift_mm_per_s": null, "quadrupole_splitting_mm_per_s": 0.36, "Vzz_1e21_V_per_m2": 2.99, "asymmetry": 0.9, "Vzz_axis": "at 39° to its shortest bond (to Zn)", "contact_hyperfine_field_T": null}, "Au2": {"isomer_shift_mm_per_s": null, "quadrupole_splitting_mm_per_s": 0.36, "Vzz_1e21_V_per_m2": 3.21, "asymmetry": 0.54, "Vzz_axis": "towards a neighbouring Zn", "contact_hyperfine_field_T": null}}}, "ground_state": {"method": "r²SCAN", "program": "dft", "energy_above_hull_meV_per_atom": 27, "magnetic_order": "antiferromagnetic"}, "notes_on_the_results": {"notes": ["The parameters are for atoms at rest. Velocities are for the γ ray of 77.3 keV. The splitting has the sign of eQVzz, for the ground level's tabulated quadrupole moment Q of +547 mb (Stone, IAEA, INDC(NDS)-0833, 2021). A site's number counts its element's sites in the structure's order.", "At Au1 the isomer shift comes out as +1.79 mm/s.", "At Au1, a coarser mesh of k-points changes the quadrupole splitting by 0.03 mm/s.", "At Au1 the calculation gives a contact hyperfine field of size 14.4 T.", "At Au2 the isomer shift comes out as +3.07 mm/s.", "At Au2, a coarser mesh of k-points changes the quadrupole splitting by 0.03 mm/s.", "At Au2 the calculation gives a contact hyperfine field of size 21.9 T.", "By Löwdin's projections in the DFT code, Au1's d orbitals hold 9.78 electrons, and dxy + dx²−y² − (dxz + dyz)/2 − dz² is 0.00, with z along the axis of Vzz; Au2's d orbitals hold 9.75 electrons, and dxy + dx²−y² − (dxz + dyz)/2 − dz² is −0.01, with z along the axis of Vzz. These counts move charge from anions to cations, so they compare only between sites with like neighbours, and to about 0.03 electron. A positive imbalance makes Vzz more positive, but uneven p orbitals, which aren't counted, often outweigh it.", "The isomer shift is against a source in Pt, from the density at the nucleus by a straight line that is fitted to the measured shifts of 12 sites. It misses those by nearly a fifth of their range, so the shift isn't given as a value.", "The remaining notes are on the crystal's structure and ground state.", "In its magnetic order, a distortion strains the crystal by up to 2.4%, which is averaged out in the structure that is given."]}, "run_times": {"this_property": ["r²SCAN single point with electric field gradients (16 atoms, 768 k-points, spin-polarised): 1.8 min on 16 vCPUs (Intel Xeon).", "r²SCAN single point with electric field gradients on a coarser k-mesh as a check, 2 runs (16 atoms, 336 k-points, spin-polarised): 72 to 83 s each on 16 vCPUs (Intel Xeon).", "r²SCAN search for the lowest filling of the orbitals with electric field gradients on a coarser k-mesh as a check (16 atoms, 336 k-points, spin-polarised): 99 s on 16 vCPUs (Intel Xeon).", "r²SCAN single point (16 atoms, 432 k-points, spin-polarised): 79 s on 16 vCPUs (AMD EPYC).", "Together these used 2.0 vCPU-hours."]}}